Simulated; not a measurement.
{"formula": "Tl2MnF4", "space_group": "I4/mmm", "property": "orbital make-up of the electronic states", "method": {"name": "r²SCAN+U (U = 1.7 eV on Mn), with Löwdin's projections of the states", "program": "our DFT code", "known_error": "In our tests on eleven compounds of Cr to Ni, VASP's U, which acts on other orbitals than our DFT code's, gave the d states 1 to 9 points more of the valence edge, in one made the lowest empty state another band's, and moved the d states' centre up by up to 0.4 eV and the anion's p down by up to 0.6 in the five where those were compared, while another choice of orbitals often changes a share by 10 to 60% of itself."}, "notes": ["Our DFT code projects the states on free atoms' orbitals, made orthogonal by Löwdin's method, and our own script averages over energy, so counts and shares are approximate.", "A shell's centre is the mean energy of the middle 80% of its filled states, over all its element's atoms, and its marks are the means around their 10% and 90% points. Its count includes its share of the bonds, so a formally empty shell has one too.", "What a shell has below the lowest energy that is counted, as in the 2s bands of N, O and F, is left out, so its count can be short.", "Energies are from the valence-band top, and states are counted down to −12 eV, or −17 for Tl 6s. A shell may have gaps between its marks, so its centre is a mean and needn't be a level. Weight in a distant band can pull a mark far out, and the centre too.", "The U lowers the filled states of the shell that it acts on and raises the empty ones, so these figures depend on its size.", "The shares of the highest filled and the lowest empty state are means over any states that are degenerate with them. Those within 0.3 eV can differ, since a flatter band nearby can outweigh that state.", "The rest of the states lies in shells that aren't named, such as most elements' outer s, or in no orbital, as between the atoms. Most metals' empty p shells aren't projected on, so their neighbours' counts and shares take in part of that weight.", "These states are calculated without spin–orbit coupling, which would split Tl 6p.", "The remaining notes are on the crystal's structure and ground state.", "In our tests on five chlorides and bromides, the gap in r²SCAN with a U was up to 1.5 eV too narrow. We have tested no fluoride, whose gap may be several eV too narrow.", "With spin–orbit coupling a gap in r²SCAN+U is usually too narrow, so it needn't be nearer the real one than the gap without.", "r²SCAN+U can choose the wrong magnetic order, or give one to a crystal that really has none."], "structure": {"cell": {"a": 4.211, "c": 13.863}, "sites": [["Tl", "4e", 0, 0, 0.35], ["Mn", "2a", 0, 0, 0], ["F", "4c", 0, 0.5, 0], ["F", "4e", 0, 0, 0.1521]], "relaxed_in": "r²SCAN+U (U = 1.7 eV on Mn)", "starting_structure": "a guess, made by putting other elements into another crystal's structure, and relaxing or resizing it with learned potentials"}, "values": {"filled_shells": {"Tl 6s": {"electrons_per_atom": 1.9, "centre_eV": -3.69, "lower_mark_eV": -5.9, "upper_mark_eV": -1.8}, "Tl 6p": {"electrons_per_atom": 0.5, "centre_eV": -4.42, "lower_mark_eV": -5.8, "upper_mark_eV": -2.6}, "Mn 3d": {"electrons_per_atom": 5.1, "centre_eV": -1.74, "lower_mark_eV": -5.2, "upper_mark_eV": -0.1}, "F 2p": {"electrons_per_atom": 5.7, "centre_eV": -4.12, "lower_mark_eV": -5.8, "upper_mark_eV": -2.4}}, "shares_within_0.3_eV_of_the_valence_band_top_percent": {"Mn 3d": 68, "F 2p": 27, "Tl 6s": 2, "Tl 6p": 1, "the rest": 2}, "shares_within_0.3_eV_of_the_conduction_band_bottom_percent": {"Tl 6p": 82, "F 2p": 4, "Tl 6s": 2, "Mn 3d": 1, "the rest": 11}, "shares_of_the_highest_filled_state_percent": {"Mn 3d": 66, "F 2p": 30, "Tl 6s": 2, "Tl 6p": 1, "the rest": 2}, "shares_of_the_lowest_empty_state_percent": {"Tl 6p": 82, "F 2p": 4, "Mn 3d": 2, "Tl 6s": 1, "the rest": 12}}, "ground_state": {"method": "r²SCAN+U", "program": "our DFT code", "energy_above_hull_meV_per_atom": 18, "magnetic_order": "antiferromagnetic"}, "run_times": {"this_property": ["Our DFT code, r²SCAN+U single point with density of states (14 atoms, 5×5×5 k-mesh, 10×10×10 k-mesh for the density of states, spin-polarised): 79 s on 16 vCPUs (Intel Xeon)."]}}